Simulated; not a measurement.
{"formula": "Ga4TiO8", "space_group": "C2/m", "property": "large polarons", "method": {"name": "r²SCAN, by Fröhlich's model and Feynman's solution of it, from the band masses, the Born charges and the vibrations at Γ", "program": "dft", "known_error": "In our tests on six simple semiconductors and halides, the electrons' coupling lay within 20% of the value that follows from measurements in five (listed by Devreese, arXiv:cond-mat/0004497) and was half of it in CuCl (whose measured phonon we took from memory), and holes, edges of d or f bands and compounds of Pb, Bi or Po weren't tested."}, "notes": ["Masses are in electron masses, at the polar phonons' energy from each band edge, and α is the Fröhlich coupling. The model leaves out short-range forces, which can trap a carrier whatever its α.", "Here k is in the reciprocal vectors of the cell that is given.", "The remaining notes are on the crystal's structure and ground state.", "The gap in r²SCAN is typically 20 to 30% too narrow, by our tests."], "values": {"electron_frohlich_coupling": 3.96, "electron_polaron_binding_meV": 267, "electron_polaron_mass_m_e": null, "hole_frohlich_coupling": 7.28, "hole_polaron_binding_meV": null, "hole_polaron_mass_m_e": null, "mean_longitudinal_polar_phonon_meV": 63}, "structure": {"cell": {"a": 12.234, "b": 3.023, "c": 9.494, "beta": 124.29}, "sites": [["Ga", "4i", 0.2402, 0, 0.6362], ["Ga", "4i", 0.4643, 0, 0.2877], ["Ti", "2a", 0, 0, 0], ["O", "4i", 0.1075, 0, 0.689], ["O", "4i", 0.1657, 0, 0.2201], ["O", "4i", 0.3546, 0, 0.5406], ["O", "4i", 0.4428, 0, 0.0794]], "relaxed_in": "r²SCAN", "starting_structure": "a calculated one from the Materials Project"}, "ground_state": {"method": "r²SCAN", "program": "dft", "energy_above_hull_meV_per_atom": 5, "magnetic_order": "none"}, "notes_on_the_results": {"notes": ["ε∞ is 4.10 and ε₀ is 35.7, and 1/ε∞ − 1/ε₀, as a mean over directions, is 0.206. The longitudinal polar modes that screen most lie between 16 and 98 meV. One mean stands for them only roughly.", "Electrons, at Γ: the conductivity mass is 1.8, and α uses ⟨√m⟩² = 1.6. Summed over the polar modes, α is 3.96, and with a mean phonon of 64 meV the length √(ħ/2mω) is 6.1 Å. The polaron is bound by 267 meV, and its mass is 5.8. With the band's anisotropy, the coupling adds to the polaron's mass, to first order, as α = 4.92 would in a round band. By direction and band, the masses run from about 0.78 to 6.1 or more, so one mass stands for them only roughly. The band is no ellipsoid, and by a rough estimate its warping could change the polaron's mass by over a fifth. So the polaron's mass counts as no value.", "Holes, at a point near k = (0.31, 0, −0.11): the conductivity mass is 5.2, and α uses ⟨√m⟩² = 5.1. Summed over the polar modes, α is 7.28, and with a mean phonon of 62 meV the length √(ħ/2mω) is 3.5 Å. The polaron is bound by 532 meV, and its mass is 140. With the band's anisotropy, the coupling adds to the polaron's mass, to first order, as α = 8.75 would in a round band. By direction and band, the masses run from about 2.3 to 16 or more, so one mass stands for them only roughly. The polaron's binding and mass count as no value, since so strongly coupled a carrier may well trap itself and hop, which a large polaron's model doesn't describe.", "Each band within 0.12 eV of an edge is calculated out to 0.4 Å⁻¹ from it, and interpolated smoothly between the calculated directions. The conductivity mass is from the carriers' mean squared speed in those bands, by Boltzmann's weights. Their kT is set to two fifths of the phonons' energy, so that a parabolic band's current would be carried at that energy.", "For the coupling and the range of masses, a band is taken as a parabola in each direction, which understates α and the polaron's mass where it flattens further out. Where it doesn't reach the phonons' energy, the parabola is fitted where it comes nearest to that, and is rough. In the coupling, a split-off band counts by its Boltzmann factor at 300 K, or is left out if it's over 0.04 eV away and flat in some direction. A polaron's mass is the conductivity mass times the factor that Feynman's whole solution gives for the ellipsoid that best fits its band."]}, "run_times": {"this_property": ["r²SCAN DFPT Γ-point phonons, permittivity and Born charges with their ground state (13 atoms, 81 k-points, 160-point k-mesh for the field's response in a reduced basis): 6.5 min on 16 vCPUs (AMD EPYC).", "r²SCAN single point with band energies, 2 runs (13 atoms, 81 k-points): 6 s (bands at 105 k-points) and 8 s (bands at 196 k-points) on 16 vCPUs (AMD EPYC).", "Together these used 1.8 vCPU-hours."]}}